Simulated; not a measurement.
{"title": "The binding of Ti–Cl pairs in Ru", "host": {"structure": "hexagonal close-packed", "space_group": "P6_3/mmc (194)", "sites_in_the_supercell": 96, "its_shortest_side_Å": 10.8}, "method": "Plane-wave PAW DFT in VASP 6.6.1, at 0 K and with no zero-point energy, in one periodic supercell of the ideal crystal. The learned potential PET-MAD proposed starts, and r²SCAN relaxed them. PBEsol and RPBE are single points on those structures, scaled to each one's own volume, and might themselves prefer others. All three share r²SCAN's corrections for a denser k-mesh and for elastic images. Relaxations were at a fixed lattice, at 420 eV on a 3×3×2 shifted mesh. The pairs' began shaken, and any symmetry that they nearly ended with was then made exact. The guests' values are from final single points at 500 eV, on a 4×4×4 shifted mesh, with Gaussian smearing of 0.2 eV extrapolated to none. The denser mesh is 6×6×6 shifted, with r²SCAN's density held, so VASP warns of its stress and forces, which aren't used. The ratios of the host's axes are r²SCAN's in our DFT code, another code. The potential relaxed 25 placings of the pair, and r²SCAN 4 of those: the nearest few, and the potential's lowest. So a lower form, or a bound one further apart, can have been missed. Sites are compared without the correction for images, with a replaced atom going to the bulk. Alone, Ti was first relaxed without spin, and then given a starting moment in the final point. No lone moment over 0.15 μB lasted, and the pairs ran without spin. A run with spin began with a few cycles of PBEsol+U, which aren't meant to converge, so that its moments started full. No value has a U.", "definitions": "A binding energy is the total energy of the two lone guests' cells, less that of the pair's cell and the perfect one, so it's positive where they attract. It's corrected for each cell's elastic energy with its periodic images, by point dipoles in an anisotropic continuum, from r²SCAN's stresses and stiffness in all three methods. Each guest is on the site that r²SCAN found lowest for it alone, of those listed as tried, and may shift in a pair. Only the lowest place of each sort is given, and another, such as a second kind of void, can lie within 0.03 eV. The host lacks only the atoms that the guests replace. No further vacancy, antisite or third guest takes part, and nothing precipitates, though any of those may lie far lower. Spins are collinear, with no spin–orbit coupling. A relaxation volume is that by which the free crystal would swell, and a moment is that in the atom's own sphere. A guest's neighbours are the host's atoms up to 0.35 Å beyond its nearest. A lone guest's offset of under 0.1 Å from its site may only be left from a shaken start.", "lab_check": "Pairs of two substitutional guests narrowly missed one of our marks against measurements. For five first-neighbour pairs of In in Cu and Ag, measured by perturbed angular correlation (tabulated by Baumvol et al., Phys. Rev. B 22, 5115), r²SCAN's mean error is 0.032 eV, or 29% of their mean binding, where the mark was 30%. But its mean error in their differences is 78% of the mean difference, where the mark was 70%. The sign is right in those five, and in five of six others of In in Ag (measured by Sternik and Królas). The sixth, In–Mn, attracts in the lab, while r²SCAN finds next to no binding. No other host, and no non-metal guest, was checked.", "known_errors": "The cell's size is probably the largest error. Going from 108 to 256 atoms moved r²SCAN's binding energy of the closest pair by 0.004 eV (2%) for Al–Al in Cu and 0.005 (10%) for Cu–Cu in Al, but by 0.08 (48%) for Ti–O in Al, whose greatest fell by 0.06 (60%). So one of under about 0.1 eV may be the cell's, even where the methods agree. Relaxing at the coarser settings can leave 0.02 eV, which is 20% of a weak binding of 0.1 eV. In five cases, denser meshes moved r²SCAN's by up to 0.024 eV (at most 14% of a case's largest), and the other two methods', with the shared correction, by up to 0.04 (at most 42%). In two, a higher cutoff with harder datasets moved them by up to 0.008 eV (5%). Those tests moved a lone guest's relaxation volume by up to 1.3 Å³ (20%). A harder search with the same potential, from another seed, found no lower pair in 6 of 6 cases. All these tests were in Al or Cu, but for one of the self-consistent mesh in Mo. Halving the smearing moves a binding energy by 0.005 eV on average (5% of a weak one), and by up to 0.025. No second code has repeated these values.", "host's_volume_per_atom_Å³": {"r²SCAN": 13.56, "PBEsol": 13.33, "RPBE": 13.97}, "lone_guests_in_r²SCAN": {"Ti": {"site": "in place of Ru", "neighbours_Å": "6 Ru at 2.66, 6 Ru at 2.73", "off_its_site_Å": 0.0, "Bader_charge": 1.43, "moment_μB": 0.0, "relaxation_volume_Å³": 1.8, "principal_elastic_dipoles_eV": [3.2, 3.2, 5.5]}, "Cl": {"site": "off-centre in a vacancy of Ru", "other_sites_tried_eV_above_it": {"between the sites": 3.17}, "neighbours_Å": "3 Ru at 2.30", "off_its_site_Å": 0.55, "Bader_charge": -0.47, "relaxation_volume_Å³": 4.3, "principal_elastic_dipoles_eV": [8.0, 8.0, 11.4]}}, "pairs": [{"distance_Å": 2.29, "binding_energy_eV": {"r²SCAN": 0.298, "PBEsol": 0.282, "RPBE": 0.245}, "of_which_the_corrections_eV": {"for_images": 0.004, "to_the_densest_mesh": -0.055}, "r²SCAN": {"their_sites'_distance_Å": 2.71, "shared_neighbours": 4, "change_in_relaxation_volume_Å³": -0.6, "host's_largest_move_Å": 0.1, "Ti": {"neighbours_Å": "2 Ru at 2.59, 1 Ru at 2.60, 1 Ru at 2.63, 3 Ru at 2.67, 2 Ru at 2.78, 1 Ru at 2.84, 1 Ru at 2.88", "off_its_site_Å": 0.17, "Bader_charge": 1.41}, "Cl": {"neighbours_Å": "2 Ru at 2.43, 1 Ru at 2.52, 1 Ru at 2.56, 2 Ru at 2.77", "off_its_site_Å": 0.59, "Bader_charge": -0.59}}}, {"distance_Å": 2.3, "binding_energy_eV": {"r²SCAN": 0.383, "PBEsol": 0.355, "RPBE": 0.34}, "of_which_the_corrections_eV": {"for_images": 0.006, "to_the_densest_mesh": -0.038}, "r²SCAN": {"their_sites'_distance_Å": 2.65, "shared_neighbours": 2, "change_in_relaxation_volume_Å³": -0.2, "host's_largest_move_Å": 0.07, "Ti": {"neighbours_Å": "2 Ru at 2.55, 2 Ru at 2.64, 1 Ru at 2.66, 2 Ru at 2.75, 2 Ru at 2.76, 2 Ru at 2.88", "off_its_site_Å": 0.17, "Bader_charge": 1.41}, "Cl": {"neighbours_Å": "2 Ru at 2.34", "off_its_site_Å": 0.57, "Bader_charge": -0.57}}}, {"distance_Å": 3.5, "binding_energy_eV": {"r²SCAN": -0.055, "PBEsol": -0.038, "RPBE": -0.048}, "of_which_the_corrections_eV": {"for_images": 0.007, "to_the_densest_mesh": -0.027}, "r²SCAN": {"their_sites'_distance_Å": 3.79, "shared_neighbours": 2, "change_in_relaxation_volume_Å³": 0.0, "host's_largest_move_Å": 0.08, "Ti": {"neighbours_Å": "2 Ru at 2.65, 2 Ru at 2.67, 2 Ru at 2.68, 2 Ru at 2.71, 2 Ru at 2.73, 2 Ru at 2.74", "off_its_site_Å": 0.02, "Bader_charge": 1.42}, "Cl": {"neighbours_Å": "2 Ru at 2.29, 1 Ru at 2.31", "off_its_site_Å": 0.55, "Bader_charge": -0.47}}}, {"distance_Å": 3.71, "binding_energy_eV": {"r²SCAN": -0.031, "PBEsol": -0.026, "RPBE": -0.03}, "of_which_the_corrections_eV": {"for_images": 0.01, "to_the_densest_mesh": -0.018}, "r²SCAN": {"their_sites'_distance_Å": 4.27, "shared_neighbours": 3, "change_in_relaxation_volume_Å³": 0.2, "host's_largest_move_Å": 0.08, "Ti": {"neighbours_Å": "3 Ru at 2.65, 3 Ru at 2.68, 6 Ru at 2.74", "off_its_site_Å": 0.02, "Bader_charge": 1.43}, "Cl": {"neighbours_Å": "3 Ru at 2.28", "off_its_site_Å": 0.58, "Bader_charge": -0.46}}}], "greatest_binding_energy_of_these_eV": {"r²SCAN": 0.383, "PBEsol": 0.355, "RPBE": 0.34}, "the_methods'_agreement": {"r²SCAN's_lowest_form_within_0.15_Å_of_the_closest": "attracts in r²SCAN, PBEsol and RPBE", "each_method's_lowest_form": "attracts in r²SCAN, PBEsol and RPBE", "methods_that_prefer_another_form_than_r²SCAN's_by_over_0.02_eV": "none"}, "pairing_constant": {"about": "The number of pairs over the product of the lone guests' numbers, all three counted per host atom, in a dilute solution at equilibrium. It's summed over the listed forms that bind, each by its number of orientations, and has no vibrational or magnetic entropy, so it's good only to an order of magnitude at best. It's less sure where a lone guest rattles on its site, as F does in Cu, whose 24 orientations could as well count as one. The guests may not move fast enough to reach it.", "log10_at_100_°C": {"r²SCAN": 5.7, "PBEsol": 5.3, "RPBE": 5.1}, "log10_at_400_°C": {"r²SCAN": 3.4, "PBEsol": 3.2, "RPBE": 3.1}}, "atoms_near_r²SCAN's_lowest_pair_Å": "Ti 0.00 0.00 0.00; Cl 1.34 -0.77 -1.70; Ru 1.46 -2.48 -0.10; Ru 2.88 -0.03 -0.10; Ru 0.11 1.53 2.04; Ru -1.27 -0.86 2.04; Ru -1.27 2.31 -0.11; Ru -2.63 -0.06 -0.11; Ru 1.47 -0.85 2.05; Ru 0.08 1.56 -2.28; Ru -1.31 -0.85 -2.28; Ru 1.48 2.31 -0.13; Ru -1.26 -2.44 -0.13; Ru 2.85 1.56 -2.27; Ru 0.08 -3.25 -2.27; Ru 2.85 -3.24 -2.27; Ru 4.23 -0.85 -2.27; Ru 0.10 -0.06 -4.42; Ru 1.46 -2.41 -4.42; Ru 2.82 -0.06 -4.42", "doubts": ["Some of these results are doubtful; see the notes after them."], "notes_on_the_results": {"doubts": ["Alone, Cl is in effect an interstitial bound to a vacancy, so part of a binding may be to the vacancy."]}, "run_times": ["a reference's energy against its size, by r²SCAN in VASP (2 atoms): 155 s on 32 vCPUs (AMD EPYC).", "a reference's energy against its size, by PBEsol in VASP (2 atoms): 89 s on 32 vCPUs (AMD EPYC).", "a reference's energy against its size, by RPBE in VASP (2 atoms): 108 s on 32 vCPUs (AMD EPYC).", "a relaxation by r²SCAN at the quick settings, in VASP, 11 runs (96 to 97 atoms): 1,445 to 7,578 s each on 32 vCPUs (AMD EPYC, Intel Xeon).", "the strained host, for its stiffness, by r²SCAN in VASP, 6 runs (2 atoms): 556 to 1,048 s each on 32 vCPUs (AMD EPYC).", "tests of the perfect cell for a distortion and a moment, by r²SCAN in VASP (96 atoms): 9,716 s on 32 vCPUs (AMD EPYC).", "a single point by r²SCAN at the final settings, and on a denser mesh with its density held, in VASP, 9 runs (96 to 97 atoms): 3,506 to 11,981 s each on 32 vCPUs (AMD EPYC, Intel Xeon).", "a search with the learned potential PET-MAD, 6 runs: 31 to 133 s each on 8 vCPUs (AMD EPYC, Intel Xeon).", "a single point by PBEsol at the final settings, in VASP, 7 runs (96 atoms): 826 to 2,784 s each on 32 vCPUs (AMD EPYC, Intel Xeon).", "a single point by RPBE at the final settings, in VASP, 7 runs (96 atoms): 623 to 3,571 s each on 32 vCPUs (AMD EPYC, Intel Xeon)."]}